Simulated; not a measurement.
{"formula": "CoO2", "space_group": "C2/m", "property": "magnetic ground state among collinear orders", "method": {"name": "r²SCAN+U+rVV10 (U = 2.3 eV on Co)", "program": "dft", "known_error": "On oxides and halides with a U in our tests, it told rightly whether a magnet has a net moment or is an antiferromagnet in 158 of 184, missed measured ordered moments by 0.3 μB on average, and gave an order to 10 of 11 that really have none. Its competing phases and elements may have used one too. Put on one zero, their energies agreed within 0.13 meV per atom in nine of ten, but about one magnetic run in fifty ended in another state."}, "notes": ["The moments are spins alone, and a site's is that within a sphere whose radius is about 0.4 of its atom's shortest bond.", "In our tests on oxides, the gap in r²SCAN with a U missed measured ones by 0.5 eV on average, and was about as often too wide as too narrow."], "caution": "Some of these results are doubtful; see the notes after them.", "values": {"magnetic_order": "antiferromagnetic", "kind_of_order_is_decided_in_this_method": true, "net_moment_μB_per_formula_unit": 0.0, "site_moments_μB": {"Co": [1.04, -1.04]}, "list_of_orders": [{"order": "the ground state's order (spins opposed in 2/3 of the Co–Co pairs at 2.81 Å, 1/3 at 4.67 Å and 2/3 at 4.86 Å)", "energy_meV_per_magnetic_atom": -16.6}, {"order": "spins opposed in 2/3 of the Co–Co pairs at 2.81 Å, half at 4.67 Å and 2/3 at 4.86 Å", "energy_meV_per_magnetic_atom": -16.2}, {"order": "spins opposed in 2/3 of the Co–Co pairs at 2.81 Å, 2/3 at 4.67 Å and 2/3 at 4.86 Å", "energy_meV_per_magnetic_atom": -15.9}, {"order": "spins opposed in 2/3 of the Co–Co pairs at 2.81 Å, 1/3 at 4.67 Å and 1/3 at 4.86 Å", "energy_meV_per_magnetic_atom": -14.7}, {"order": "parallel spins", "energy_meV_per_magnetic_atom": 0}]}, "structure": {"cell": {"a": 4.895, "b": 2.783, "c": 5.425, "beta": 126.36}, "sites": [["Co", "2a", 0, 0, 0], ["O", "4i", 0.4726, 0, 0.2129]], "relaxed_in": "r²SCAN+U+rVV10 (U = 2.3 eV on Co)", "starting_structure": "a calculated one from the Materials Project"}, "ground_state": {"method": "r²SCAN+U+rVV10", "program": "dft", "energy_above_hull_meV_per_atom": 200}, "notes_on_the_results": {"notes": ["By their coarse meshes of k-points, the list's energies can be several meV off.", "The crystal's relaxation moved far from the starting structure.", "The crystal's structure is within 0.1 Å of space group R-3m.", "Another structure of this formula, one from our own calculations in space group Pnnm, lies 85 meV per atom below the crystal.", "Another structure of this formula, in space group C2/m, lies 52 meV per atom below the crystal.", "Spins are parallel out to 2.78 Å, and opposed in all of the Co–Co pairs at 2.82 Å.", "This is the lowest state found from 19 collinear starts. The list's distances and energies, per Co, are from rougher runs with fewer k-points, on the structure relaxed from parallel spins. With the two compared states relaxed and with the full k-points, this state lies 19.2 meV per Co below parallel spins. The list leaves out further states, from −14.7 up.", "The electrons with a U may settle in several states, and this is the lowest that a search found in this cell. A run that starts from free atoms' orbitals, with high parallel spins, ends instead in another insulating state. Before DFT's relaxation, which may have begun from a structure that a learned potential had relaxed, that lies 84 meV per atom above the lowest state that a search of the orbitals finds."]}}